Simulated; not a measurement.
{"material": "amorphous Al₂O₃", "defect": "Ta in place of Al", "method": "These results are calculated by density functional theory, in the hybrid HSE06 unless a key names another functional. The film is modelled by 6 periodic cells, with no surface, which were chosen from 8 for a low energy and a wide gap. First the learned potential PET-MAD-S 1.6 quenched them from the melt at about 60 K/ps, with springs to keep hot anions from pairing. r²SCAN then aged each by keeping whichever of over 100 local disturbances lowered it, and r²SCAN+rVV10 relaxed it to zero stress. Plain r²SCAN then relaxed its atoms once more. Each site is a random Al atom of a cell. The film only relaxes about the defect, and isn't melted or annealed with it, so an impurity that was there during growth may be bonded otherwise. Our plane-wave PAW DFT code relaxed each charge at fixed volume and spin, first in r²SCAN (500 eV) from distorted starts and from the neighbouring charges' structures, and then in HSE06 (450 eV) from the best of those, at the k-point (¼, ¼, ¼), with Γ too for the band edges. Spin–orbit coupling and zero-point motion are left out. Charged cells have Kumagai and Oba's correction, and vertical levels that of Gake et al., both in our own code, with the film's dielectric constants from perturbation theory in r²SCAN, at Γ in one to three of its cells.", "known_error": "In our tests, mostly on vacancies, H and main-group guests in oxides and nitrides, a site's thermodynamic level in HSE06 moved by 0.05 eV in VASP at the same structures (root mean square), by 0.2 in a cell four times as large, and by 0.2 with 60% more starts, which moved a mean of six sites by 0.1. Most hardly moved, and a few by 1 eV or more. Those starts moved HSE06's vertical levels by 0.4 eV, and formation energies in both HSE06 and r²SCAN by 0.2, apart from two sites in Si₃N₄. Where we compared them, HSE06's gaps of such cells lay from about 1.5 eV under measured ones (SiO₂ and AlN) to about 1 over (Nb₂O₅), so whether a level near an edge is in a real film's gap isn't settled.", "check_against_measurements": "In HSE06, eleven vertical levels in amorphous oxides were 0.9 eV from measured absorption, photoemission and detrapping energies (root mean square), which misses our bar of 0.6, though an absorption also has the attraction that these leave out. The error in a change was 1.2 eV, against 2.1 for predicting none. HSE06's thermodynamic levels in two silicate glasses failed against redox potentials in melts: under 80% of pairs were in order, and changes were worse than predicting none. A melt compensates each charge and these cells don't, and the errors follow the defect's charge, by about 1 eV for each unit.", "definitions": "A level is the Fermi level at which two relaxed charges are equal in energy, whatever barrier lies between them. A vertical level keeps the atoms of its first charge, and has no attraction between electron and hole. Each method's edges are its own highest filled and lowest empty levels of the same cell with nothing added. They can be tail states, and they and the film's own traps can lie on the miscoordinated atoms that a fast quench leaves. U is the level at which a charge gains an electron less that at which it loses one. It is given only at sites where every carrier is on or beside the defect, and the spin on the Ta changes in both steps with no bond between anions made or broken, so its mean needn't be the difference of the mean levels. A carrier counts as spread if under about half of it lies in a sphere of 15 atoms' volume. So small a cell can't hold a shallow, hydrogen-like state. A state with no unpaired electron is spin-restricted. Each method has its own state of each charge, which is the lowest that it found, except that one with a spread carrier has to be 0.7 eV lower to count, and one with a carrier trapped elsewhere 0.5 eV. Charges that weren't tried can be lower, as the film itself can trap further carriers. A bond is any contact within 0.45 Å of the covalent radii's sum that no third atom bridges at over 80°. Formation energies have the Fermi level at the method's own valence edge, and exchange atoms with bcc Ta and fcc Al. They leave out what the glass itself gained, where undoing the defect shows a gain. If the Ta held all the change, its formal valence would be the charge plus 3.", "charges_tried": ["+2", "+1", "0", "−1"], "sites": 6, "levels": [{"charges": "+2/+1", "above_valence_edge_in_hse06_ev": {"mean": 3.24, "standard_deviation": 0.26, "sites": 6}, "below_conduction_edge_in_hse06_ev": {"mean": 2.22, "standard_deviation": 0.16, "sites": 6}, "above_valence_edge_by_site_in_hse06_ev": [3.71, 3.22, 3.13, 3.32, 3.12, 2.96], "above_valence_edge_in_r2scan_ev": {"mean": 2.43, "standard_deviation": 0.24, "sites": 6}}, {"charges": "+1/0", "above_valence_edge_in_hse06_ev": {"mean": 4.1, "standard_deviation": 0.21, "sites": 6}, "below_conduction_edge_in_hse06_ev": {"mean": 1.36, "standard_deviation": 0.2, "sites": 6}, "above_valence_edge_by_site_in_hse06_ev": [4.23, 4.42, 3.84, 4.09, 3.91, 4.1], "above_valence_edge_in_r2scan_ev": {"mean": 3.23, "standard_deviation": 0.21, "sites": 6}}, {"charges": "0/−1", "above_valence_edge_in_hse06_ev": {"mean": 4.67, "standard_deviation": 0.53, "sites": 6}, "below_conduction_edge_in_hse06_ev": {"mean": 0.79, "standard_deviation": 0.53, "sites": 6}, "above_valence_edge_by_site_in_hse06_ev": [5.34, 4.56, 4.47, 3.8, 4.8, 5.04], "above_valence_edge_where_all_carriers_are_on_or_beside_the_defect_in_hse06_ev": {"mean": 4.84, "standard_deviation": 0.36, "sites": 5}, "above_valence_edge_in_r2scan_ev": {"mean": 3.81, "standard_deviation": 0.51, "sites": 6}, "notes_on_hse06": ["At 1 of the 6 sites a carrier lies mainly on the film's atoms beyond the defect's first neighbours at charge −1, in a trap that the film has anyway or that the defect made."]}, {"charges": "+1/−1", "above_valence_edge_in_hse06_ev": {"mean": 4.38, "standard_deviation": 0.3, "sites": 6}, "below_conduction_edge_in_hse06_ev": {"mean": 1.08, "standard_deviation": 0.3, "sites": 6}, "above_valence_edge_by_site_in_hse06_ev": [4.79, 4.49, 4.15, 3.95, 4.35, 4.57], "above_valence_edge_where_all_carriers_are_on_or_beside_the_defect_in_hse06_ev": {"mean": 4.47, "standard_deviation": 0.24, "sites": 5}, "above_valence_edge_in_r2scan_ev": {"mean": 3.52, "standard_deviation": 0.31, "sites": 6}, "notes_on_hse06": ["At 1 of the 6 sites a carrier lies mainly on the film's atoms beyond the defect's first neighbours at charge −1, in a trap that the film has anyway or that the defect made."]}], "vertical_levels": [{"from_charge": "+2", "to_charge": "+1", "above_valence_edge_in_hse06_ev": {"mean": 4.76, "standard_deviation": 0.17, "sites": 6}, "below_conduction_edge_in_hse06_ev": {"mean": 0.7, "standard_deviation": 0.13, "sites": 6}, "above_valence_edge_by_site_in_hse06_ev": [4.95, 4.61, 4.95, 4.84, 4.58, 4.63]}, {"from_charge": "+1", "to_charge": "+2", "above_valence_edge_in_hse06_ev": {"mean": 1.69, "standard_deviation": 0.26, "sites": 6}, "below_conduction_edge_in_hse06_ev": {"mean": 3.78, "standard_deviation": 0.13, "sites": 6}, "above_valence_edge_by_site_in_hse06_ev": [2.09, 1.88, 1.6, 1.66, 1.46, 1.43]}, {"from_charge": "+1", "to_charge": "0", "above_valence_edge_in_hse06_ev": {"mean": 5.62, "standard_deviation": 0.14, "sites": 6}, "below_conduction_edge_in_hse06_ev": {"mean": -0.16, "standard_deviation": 0.04, "sites": 6}, "above_valence_edge_by_site_in_hse06_ev": [5.78, 5.76, 5.7, 5.56, 5.45, 5.48], "notes_on_hse06": ["At all 6 sites it lies within the conduction band."]}, {"from_charge": "0", "to_charge": "+1", "above_valence_edge_in_hse06_ev": {"mean": 2.08, "standard_deviation": 0.43, "sites": 6}, "below_conduction_edge_in_hse06_ev": {"mean": 3.39, "standard_deviation": 0.52, "sites": 6}, "above_valence_edge_by_site_in_hse06_ev": [2.2, 1.87, 1.34, 2.31, 2.15, 2.58]}, {"from_charge": "0", "to_charge": "−1", "above_valence_edge_in_hse06_ev": {"mean": 6.08, "standard_deviation": 0.31, "sites": 6}, "below_conduction_edge_in_hse06_ev": {"mean": -0.62, "standard_deviation": 0.32, "sites": 6}, "above_valence_edge_by_site_in_hse06_ev": [6.53, 6.07, 5.7, 5.86, 5.98, 6.34], "notes_on_hse06": ["At all 6 sites it lies within the conduction band."]}, {"from_charge": "−1", "to_charge": "0", "above_valence_edge_in_hse06_ev": {"mean": 3.38, "standard_deviation": 0.34, "sites": 5}, "below_conduction_edge_in_hse06_ev": {"mean": 2.09, "standard_deviation": 0.38, "sites": 5}, "above_valence_edge_by_site_in_hse06_ev": [3.74, 3.11, 3.16, null, 3.12, 3.78], "notes_on_hse06": ["At 1 of the 6 sites there is no value, as a carrier lay away from the defect, the orbital nearest the gap wasn't the defect's, the changed state wasn't found on it, or a calculation failed. The mean leaves such sites out."]}], "u_by_charge_in_hse06_ev": {"+1": {"mean": 0.85, "standard_deviation": 0.26, "sites": 6}, "0": {"mean": 0.75, "standard_deviation": 0.38, "sites": 5}}, "states_in_hse06": [{"charge": "+2", "sites_where_it_is_the_lowest_of_the_charges_tried_somewhere_in_the_gap": 6, "sites_by_unpaired_electrons": {"0": 6}, "bonds_of_the_added_Ta": {"O": {"mean_number": 5.2, "mean_length_angstrom": 1.97}}, "formation_energy_in_r2scan_ev": {"mean": -1.42, "standard_deviation": 0.62, "sites": 6}}, {"charge": "+1", "sites_by_where_its_carriers_lie": {"on or beside the defect": 6}, "sites_where_it_is_the_lowest_of_the_charges_tried_somewhere_in_the_gap": 6, "sites_by_unpaired_electrons": {"1": 6}, "sites_by_element_with_most_spin": {"Ta": 6}, "spin_on_the_added_Ta_where_the_state_has_unpaired_electrons": {"mean": 0.69, "standard_deviation": 0.03, "sites": 6}, "bonds_of_the_added_Ta": {"O": {"mean_number": 4.8, "mean_length_angstrom": 1.99}}, "formation_energy_in_r2scan_ev": {"mean": 1.01, "standard_deviation": 0.61, "sites": 6}}, {"charge": "0", "sites_by_where_its_carriers_lie": {"on or beside the defect": 6}, "sites_where_it_is_the_lowest_of_the_charges_tried_somewhere_in_the_gap": 5, "sites_by_unpaired_electrons": {"0": 5, "2": 1}, "sites_by_element_with_most_spin": {"Ta": 1}, "spin_on_the_added_Ta_where_the_state_has_unpaired_electrons": {"mean": 1.3, "sites": 1}, "bonds_of_the_added_Ta": {"O": {"mean_number": 4.7, "mean_length_angstrom": 2.0}, "Al": {"mean_number": 0.3, "mean_length_angstrom": 2.81}}, "formation_energy_in_r2scan_ev": {"mean": 4.24, "standard_deviation": 0.56, "sites": 6}}, {"charge": "−1", "sites_by_where_its_carriers_lie": {"on or beside the defect": 5, "some trapped elsewhere in the film": 1}, "sites_where_it_is_the_lowest_of_the_charges_tried_somewhere_in_the_gap": 6, "sites_by_unpaired_electrons": {"1": 6}, "sites_by_element_with_most_spin": {"Ta": 6}, "the_guests_spin_and_bonds_are_of": "the 5 of these sites with no carrier elsewhere", "spin_on_the_added_Ta_where_the_state_has_unpaired_electrons": {"mean": 0.62, "standard_deviation": 0.1, "sites": 5}, "bonds_of_the_added_Ta": {"O": {"mean_number": 4.6, "mean_length_angstrom": 2.05}, "Al": {"mean_number": 0.6, "mean_length_angstrom": 2.72}}, "formation_energy_in_r2scan_ev": {"mean": 8.05, "standard_deviation": 0.66, "sites": 6}}], "film": {"cells": 6, "atoms_in_a_cell": {"Al": 44, "O": 66}, "atoms_of_all_its_cells_by_number_of_bonds_in_r2scan": {"Al": {"4": 123, "5": 122, "6": 19}, "O": {"2": 13, "3": 342, "4": 41}}, "density_in_r2scan_rvv10_g_per_cm3": 3.18, "static_dielectric_constant_in_r2scan": 7.95, "electronic_dielectric_constant_in_r2scan": 2.79, "gap_in_hse06_ev": 5.46, "gap_in_r2scan_ev": 4.36, "cells_found_to_trap_one_hole_stably_with_nothing_added_in_hse06": "6 of 6", "level_of_that_hole_above_valence_edge_in_hse06_ev": {"mean": 0.62, "standard_deviation": 0.25, "sites": 6}, "cells_found_to_trap_one_electron_stably_with_nothing_added_in_hse06": "0 of 6"}, "run_times": ["a batch of r²SCAN relaxations in our DFT code, 110 runs (110 atoms): 11 to 608 s each on 16 vCPUs (AMD EPYC).", "a batch of r²SCAN single points in our DFT code, 6 runs (110 atoms): 9 to 12 s each on 16 vCPUs (AMD EPYC).", "a batch of HSE06 relaxations in our DFT code, 36 runs (110 atoms): 47 to 1,406 s each on 16 vCPUs (AMD EPYC, Intel Xeon).", "a batch of HSE06 single points in our DFT code, 12 runs (110 atoms): 19 to 765 s each on 16 vCPUs (AMD EPYC)."]}